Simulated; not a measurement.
{"formula": "Tl2Hg3Te4", "space_group": "C2/c", "property": "an insulator's quasiparticle gap, as photoemission measures it", "method": {"name": "G₀W₀, starting from the crystal as relaxed in r²SCAN+rVV10", "program": "dft", "settings": {"start": "r²SCAN"}, "as_run": ["G₀W₀ from r²SCAN, by the DFT code, on the structure that r²SCAN+rVV10 relaxed in the DFT code, with the screening's full dependence on frequency and without spin–orbit coupling or phonons."], "by_quantity": ["band gap, least direct gap: G₀W₀ from r²SCAN"], "in_general": "One step of many-body perturbation theory corrects a starting functional's band edges for screened exchange and correlation. Excitons, phonons and spin–orbit coupling, which usually lower absorption edges, are left out. Started from r²SCAN it averaged 0.1 eV above 24 simple solids' measured gaps, and started from HSE06 0.3, scattering by 0.2. From r²SCAN, shallow filled d levels left gaps too narrow, by 1.4 eV in CuCl and 0.5 in ZnO, probably partly because our basis is incomplete. The DFT code calculates the quasiparticle levels. Our own scripts extrapolate them in plane waves and k-points, interpolate the corrections onto the crystal's denser bands, and for heavy atoms may estimate spin–orbit coupling from its effect in r²SCAN."}, "notes": ["G₀W₀ from r²SCAN, by the DFT code, on the structure that r²SCAN+rVV10 relaxed in the DFT code, with the screening's full dependence on frequency and without spin–orbit coupling or phonons."], "structure": {"cell": {"a": 12.718, "b": 7.432, "c": 13.809, "beta": 117.38}, "sites": [["Tl", "8f", 0.1561, 0.0887, 0.0424], ["Hg", "4e", 0, 0.1399, 0.25], ["Hg", "8f", 0.0571, 0.3749, 0.6521], ["Te", "8f", 0.1064, 0.3658, 0.4368], ["Te", "8f", 0.1872, 0.0964, 0.7698]], "relaxed_in": "r²SCAN+rVV10", "starting_structure": "a measured one from the Crystallography Open Database"}, "values": {"band_gap_by_G₀W₀_from_r²SCAN_in_eV": 1.42, "least_direct_gap_by_G₀W₀_from_r²SCAN_in_eV": 1.42, "excess_of_the_least_direct_gap_over_the_band_gap_by_G₀W₀_from_r²SCAN_in_eV": 0}, "notes_on_the_results": {"notes": ["Band gap by G₀W₀: 1.42 eV, direct, at Γ.", "In r²SCAN without rVV10, G₀W₀'s two edge states lie 0.98 eV apart. With bare exact exchange in place of r²SCAN's exchange and correlation they would lie 5.9 eV apart, so screening takes back 4.5 eV. The quasiparticles' weights Z are 0.75 at the top and 0.78 at the bottom.", "Convergence: 9 k-points, with the screening and the empty bands cut off at 100 eV, give an unconverged 1.36 eV. Extrapolating the mesh, from 4 and 9 points, changes that by +0.05 eV. Extrapolating the basis, by runs with harder PAW files and cutoffs of up to 260 eV on a coarser mesh, and by a remainder that is fitted to higher cutoffs in small cells, changes it by +0.01 eV. The numerical error is about ±0.07 eV, mostly from the basis.", "Spin–orbit coupling narrows r²SCAN's gap by 0.14 eV, and with its effect on each edge G₀W₀ would give about 1.28 eV."], "on_the_method": {"caveats": ["The numerical error is about ±0.07 eV, mostly from the basis."], "uncertainty_of_the_calculation": {"band gap": "0.07 eV"}}}, "run_times": {"this_calculation": ["G₀W₀@r²SCAN quasiparticle energies with their ground state, 3 runs (18 atoms): from 17 s (4 k-points, 1,466 bands, 100 eV screening cutoff) to 34 s (9 k-points, 1,466 bands, 100 eV screening cutoff) on 16 vCPUs, summing to 83 s.", "G₀W₀@r²SCAN quasiparticle energies with their ground state, 2 runs (18 atoms, 1 k-point): 24 s (1,466 bands, 100 eV screening cutoff) and 37 s (1,582 bands, 105 eV screening cutoff) on 4 vCPUs.", "G₀W₀@r²SCAN quasiparticle energies with their ground state (18 atoms, 1 k-point, 5,682 bands, 260 eV screening cutoff): 94 s on 60 vCPUs (AMD EPYC).", "r²SCAN+rVV10 single point with band energies (18 atoms, 50 k-points, bands at 3 k-points): 22 s on 4 vCPUs (AMD EPYC).", "r²SCAN single point, 2 runs (18 atoms): 10 s (15 k-points) and 25 s (60 k-points) on 4 vCPUs.", "r²SCAN single point with band energies, 2 runs (18 atoms, 50 k-points): 33 s (bands at 22 k-points) and 1.9 min (bands at 90 k-points) on 4 vCPUs.", "r²SCAN+SOC single point with band energies (18 atoms, 30 k-points, with a search for the band edges over many further k-points): 65 s on 16 vCPUs (AMD EPYC).", "Together these used 2.5 vCPU-hours."]}}